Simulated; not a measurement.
{"formula": "Hf3Co7Ni2", "space_group": "R-3m", "property": "orbital make-up of the electronic states", "method": {"name": "r²SCAN, with Löwdin's projections of the states", "program": "our DFT code", "known_error": "In our tests on 61 crystals, our DFT code and VASP agreed within 0.05 eV on a centre and 1 point on a share nine times in ten, but another choice of orbitals often changes a share by 10 to 60% of itself, and typically moves a centre by 0.1 eV, or by 0.3 for an early metal's d and 0.7 for a metal's p."}, "notes": ["Our DFT code projects the states on free atoms' orbitals, made orthogonal by Löwdin's method, and our own script averages over energy, so counts and shares are approximate.", "A shell's centre is the mean energy of the middle 80% of its filled states, over all its element's atoms, and its marks are the means around their 10% and 90% points. Its count includes its share of the bonds, so a formally empty shell has one too.", "Energies are from the Fermi level, and states are counted down to −12 eV, or −17 for Hf 5d. A shell may have gaps between its marks, so its centre is a mean and needn't be a level. Weight in a distant band can pull a mark far out, and the centre too.", "Densities of states are of both spins, and are converged to about 5%, except beside narrow peaks and in dips. Those at the Fermi level are averaged over about 0.1 eV, so beside a steep edge they take in its tail.", "The rest of the states lies in shells that aren't named, such as most elements' outer s, or in no orbital, as between the atoms. Most metals' empty p shells aren't projected on, so their neighbours' counts and shares take in part of that weight.", "These states are calculated without spin–orbit coupling, which would split Hf 5d.", "The remaining notes are on the crystal's structure and ground state.", "r²SCAN puts the magnetic metals Cr, Fe and Co too low in energy beside many of their compounds, so one that has been made can seem unstable, most of all where that element is among its competing phases.", "r²SCAN can give a metal moments that are too large, or that the real one lacks, and can choose the wrong order."], "structure": {"cell": {"a": 4.716, "c": 24.407}, "sites": [["Hf", "3a", 0, 0, 0], ["Hf", "6c", 0, 0, 0.1374], ["Co", "3b", 0, 0, 0.5], ["Co", "18h", 0.1664, 0.8336, 0.2512], ["Ni", "6c", 0, 0, 0.3333]], "relaxed_in": "r²SCAN", "starting_structure": "a calculated one from the Alexandria database"}, "values": {"filled_shells": {"Hf 5d": {"electrons_per_atom": 3.2, "centre_eV": -2.82, "lower_mark_eV": -5.1, "upper_mark_eV": -0.7}, "Co 3d": {"electrons_per_atom": 7.8, "centre_eV": -2.61, "lower_mark_eV": -4.5, "upper_mark_eV": -0.8}, "Ni 3d": {"electrons_per_atom": 8.8, "centre_eV": -2.15, "lower_mark_eV": -3.9, "upper_mark_eV": -0.8}}, "states_at_the_fermi_level_per_eV_per_atom": 0.55, "mean_states_per_eV_per_atom_in_ranges_from_the_fermi_level": {"−1.5 to 0 eV": 1.12, "−0.3 to 0 eV": 0.78, "0 to 0.3 eV": 0.72, "0 to 1.5 eV": 0.93}, "shares_at_the_fermi_level_percent": {"Co 3d": 58, "Hf 5d": 20, "Ni 3d": 9, "the rest": 14}, "states_at_the_fermi_level_per_eV_per_atom_of_its_element": {"Hf 5d": 0.44, "Co 3d": 0.54, "Ni 3d": 0.28}}, "ground_state": {"method": "r²SCAN", "program": "our DFT code", "energy_above_hull_meV_per_atom": 49, "magnetic_order": "ferromagnetic"}, "notes_on_the_results": {"notes": ["Within 1.5 eV of the Fermi level the density of states, per eV and atom and averaged over about 0.1 eV, is highest (1.73) at the lower end of that range. Within 1.5 eV of the Fermi level it is lowest (0.55) at the Fermi level."]}, "run_times": {"this_property": ["Our DFT code, r²SCAN single point with density of states (12 atoms, 9×9×9 k-mesh, 16×16×16 k-mesh for the density of states, spin-polarised): 1.9 min on 16 vCPUs (AMD EPYC)."]}}